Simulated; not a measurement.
{"formula": "CaLa2Cu2O6", "space_group": "I4/mmm", "property": "infrared spectrum", "method": {"name": "r²SCAN, from the harmonic vibrations at Γ and the Born charges, with those charges from Berry phases, and with the electronic permittivity in HSE06", "program": "dft", "known_error": "In our tests of r²SCAN on 200 measured infrared and Raman lines of 41 crystals, half of the frequencies were within 1.6% and nine in ten within 7%, soft ones worst, but no intensity was compared with a measurement; none of those tests was on a magnet."}, "notes": ["In our tests HSE06's electronic permittivity was 5% below the measured one in MnO, and 7 to 25% below PBEsol+U's in four oxides.", "By symmetry, the optical modes are 4A1g + B1g + 5Eg, seen in Raman spectra alone; 4A2u + 5Eu, seen in infrared spectra alone; and B2u, seen in neither.", "The magnetic order has less symmetry than the atoms, and the modes are averaged over its domains, so any splitting that it causes is left out.", "The lines are at their harmonic, transverse frequencies. Stability away from Γ wasn't calculated. Intensities are areas, averaged over directions and for a mole of the formula as it's written. A relative one has the largest as 100, and is null where symmetry forbids the line. Brackets give the direction of the field that is absorbed. Only the main shares of the kinetic energy are given. A line with no motion named may still stretch bonds.", "The remaining notes are on the crystal's structure and ground state.", "r²SCAN can choose the wrong magnetic order, or give one to a crystal that really has none."], "caution": "The crystal's structure or ground state is in some doubt; see the notes after the results.", "structure": {"cell": {"a": 3.81, "c": 19.348}, "sites": [["Ca", "2a", 0, 0, 0], ["La", "4e", 0, 0, 0.1748], ["Cu", "4e", 0, 0, 0.4195], ["O", "4e", 0, 0, 0.2952], ["O", "8g", 0, 0.5, 0.0819]], "relaxed_in": "r²SCAN", "starting_structure": "a calculated one from the Open Quantum Materials Database"}, "values": {"infrared_active_lines": 9, "strongest_line_cm-1": 251, "its_intensity_km_per_mol": 2313, "total_intensity_km_per_mol": 8124, "highest_polar_longitudinal_frequency_cm-1": 716, "lines": [{"frequency_cm-1": 59, "symmetry": "Eg", "relative_intensity": null, "raman_active": true, "kinetic_energy": "La 84%"}, {"frequency_cm-1": 90, "symmetry": "Eu (⊥ c)", "relative_intensity": 69, "raman_active": false, "kinetic_energy": "O 61%, La 30%"}, {"frequency_cm-1": 125, "symmetry": "Eu (⊥ c)", "relative_intensity": 9, "raman_active": false, "kinetic_energy": "O 42%, Ca 24%, Cu 18%"}, {"frequency_cm-1": 127, "symmetry": "A1g", "relative_intensity": null, "raman_active": true, "kinetic_energy": "Cu 96%"}, {"frequency_cm-1": 137, "symmetry": "Eg", "relative_intensity": null, "raman_active": true, "kinetic_energy": "Cu 57%, O 35%"}, {"frequency_cm-1": 142, "symmetry": "A2u (∥ c)", "relative_intensity": 2, "raman_active": false, "kinetic_energy": "Cu 66%, La 31%"}, {"frequency_cm-1": 197, "symmetry": "B2u", "relative_intensity": null, "raman_active": false, "kinetic_energy": "O 100%"}, {"frequency_cm-1": 201, "symmetry": "A1g", "relative_intensity": null, "raman_active": true, "kinetic_energy": "La 93%"}, {"frequency_cm-1": 207, "symmetry": "Eu (⊥ c)", "relative_intensity": 14, "raman_active": false, "kinetic_energy": "Ca 64%, Cu 26%"}, {"frequency_cm-1": 225, "symmetry": "Eg", "relative_intensity": null, "raman_active": true, "kinetic_energy": "O 85%"}, {"frequency_cm-1": 251, "symmetry": "A2u (∥ c)", "relative_intensity": 100, "raman_active": false, "kinetic_energy": "O 69%, Ca 24%"}, {"frequency_cm-1": 277, "symmetry": "B1g", "relative_intensity": null, "raman_active": true, "kinetic_energy": "O 100%"}, {"frequency_cm-1": 278, "symmetry": "A2u (∥ c)", "relative_intensity": 1, "raman_active": false, "kinetic_energy": "Ca 62%, O 21%"}, {"frequency_cm-1": 347, "symmetry": "Eu (⊥ c)", "relative_intensity": 62, "raman_active": false, "kinetic_energy": "O 85%"}, {"frequency_cm-1": 354, "symmetry": "Eg", "relative_intensity": null, "raman_active": true, "kinetic_energy": "O 86%"}, {"frequency_cm-1": 400, "symmetry": "A1g", "relative_intensity": null, "raman_active": true, "kinetic_energy": "O 99%"}, {"frequency_cm-1": 433, "symmetry": "A1g", "relative_intensity": null, "raman_active": true, "kinetic_energy": "O 92%"}, {"frequency_cm-1": 511, "symmetry": "A2u (∥ c)", "relative_intensity": 16, "raman_active": false, "kinetic_energy": "O 89%"}, {"frequency_cm-1": 648, "symmetry": "Eg", "relative_intensity": null, "raman_active": true, "kinetic_energy": "O 86%", "motion": "stretches Cu–O"}, {"frequency_cm-1": 651, "symmetry": "Eu (⊥ c)", "relative_intensity": 78, "raman_active": false, "kinetic_energy": "O 86%", "motion": "stretches Cu–O"}]}, "ground_state": {"method": "r²SCAN", "program": "dft", "energy_above_hull_meV_per_atom": 9, "magnetic_order": "antiferromagnetic"}, "notes_on_the_results": {"notes": ["The Born charges, as means over directions and each element's atoms, are 2.59 for Ca, 4.07 for La, 1.83 for Cu and −2.40 for O.", "The remaining notes are on the crystal's structure and ground state.", "Without a U, the gap in r²SCAN of a compound with moments on an open d shell can be several times too narrow."]}, "run_times": {"this_property": ["r²SCAN finite-difference Γ-point phonons with their ground state, 2 runs (22 atoms, spin-polarised): 16 min (120 k-points) and 31 min (336 k-points) on 16 vCPUs (AMD EPYC).", "r²SCAN single point with Berry-phase polarisation, 15 runs (22 atoms, 7×7×7 k-mesh, spin-polarised): 2.3 to 14 min each on 16 vCPUs, summing to 82 min.", "HSE06 single point (22 atoms, 32 k-points, spin-polarised): 40 s on 16 vCPUs (AMD EPYC).", "HSE06 DFPT permittivity and Born charges with their ground state (22 atoms, 32 k-points, spin-polarised): 20 min on 32 vCPUs (AMD EPYC).", "Together these used 45 vCPU-hours."]}}